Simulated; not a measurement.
{"formula": "Tl2InAlTe4", "space_group": "C2", "property": "Bader charges", "method": {"name": "r²SCAN+rVV10, with Bader's analysis of the density", "program": "our DFT code", "known_error": "In our tests on over 100 crystals, our DFT code's and VASP's mean charges of an element differed by 0.01 e in the median, and by about 0.3 e at most, in perchlorates, where our DFT code's match a calculation with all the electrons."}, "notes": ["A Bader charge is not an oxidation state: in a salt it's usually smaller, and in an alloy it also counts how the atoms share the space.", "Our own script averages the atoms' charges, and gives any maximum of the density on a bond between two like atoms of a non-metal or metalloid to those atoms.", "The values leave out spin–orbit coupling.", "The remaining notes are on the crystal's structure and ground state.", "The gap in r²SCAN+rVV10 is typically 20 to 30% too narrow, by our tests.", "With spin–orbit coupling a gap in r²SCAN+rVV10 is usually too narrow, so it needn't be nearer the real one than the gap without."], "values": {"mean_charges_e": {"Tl": 0.48, "In": 0.82, "Al": 1.97, "Te": -0.94}, "mean_basin_volumes_Å3": {"Tl": 32.9, "In": 23.8, "Al": 8.9, "Te": 46.2}}, "structure": {"cell": {"a": 9.662, "b": 10.08, "c": 7.509, "beta": 129.27}, "sites": [["Tl", "2a", 0, 0, 0], ["Tl", "2b", 0, 0.2535, 0.5], ["In", "2a", 0, 0.4201, 0], ["Al", "2b", 0, 0.67, 0.5], ["Te", "4c", 0.1994, 0.5339, 0.4401], ["Te", "4c", 0.2153, 0.774, 0.916]], "relaxed_in": "r²SCAN+rVV10", "starting_structure": "a calculated one from the Alexandria database"}, "ground_state": {"method": "r²SCAN+rVV10", "program": "our DFT code", "energy_above_hull_meV_per_atom": 79, "magnetic_order": "none"}, "run_times": {"this_property": ["Our DFT code, r²SCAN+rVV10 single point with Bader charges (8 atoms, 128 k-points): 54 s on 4 vCPUs (Intel Xeon)."]}}